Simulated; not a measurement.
{"formula": "Rb3Y3HfS8", "space_group": "R-3m", "property": "band gap", "method": {"name": "HSE06, without phonons or spin–orbit coupling, but for the values that name the coupling", "program": "dft", "known_error": "In our tests on 150 semiconductors to which it gave 1 to 4 eV, HSE06 missed the measured gap by 0.3 eV on average, and was up to about 1 eV too narrow in ionic ones."}, "notes": ["The change that spin–orbit coupling makes to the gap is from HSE06 made self-consistent with it."], "values": {"band_gap_eV": 2.9, "gap_type": "direct", "valence_top_at": "Γ", "conduction_bottom_at": "Γ", "least_direct_gap_eV": 2.9, "band_gap_with_spin_orbit_eV": 2.85, "least_direct_gap_with_spin_orbit_eV": 2.85}, "structure": {"cell": {"a": 7.887, "c": 23.224}, "sites": [["Rb", "9d", 0.5, 0, 0.5], ["Y", "9e", 0.5, 0, 0], ["Hf", "3a", 0, 0, 0], ["S", "6c", 0, 0, 0.269], ["S", "18h", 0.1572, 0.8428, 0.0618]], "relaxed_in": "r²SCAN+rVV10", "starting_structure": "a calculated one from the Alexandria database"}, "ground_state": {"method": "r²SCAN+rVV10", "program": "dft", "energy_above_hull_meV_per_atom": 3, "band_gap_eV": 2.31, "band_gap_with_spin_orbit_eV": 2.26, "magnetic_order": "none"}, "run_times": {"this_property": ["HSE06 single point with band energies (15 atoms, 25 k-points, bands at 3 k-points): 18 s on 16 vCPUs (AMD EPYC).", "HSE06 single point (15 atoms, 16 k-points): 10 s on 16 vCPUs (Intel Xeon).", "HSE06+SOC single point (15 atoms, 16 k-points): 35 s on 16 vCPUs (AMD EPYC).", "Together these used 17 vCPU-minutes."]}}